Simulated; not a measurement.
{"formula": "La2Ni3ZnSn4", "space_group": "P-4m2", "property": "electric field gradients and quadrupole couplings", "method": {"name": "r²SCAN", "program": "our DFT code", "known_error": "In our tests on 74 crystals, 83 quadrupole couplings of various elements lay typically 10% from the measured ones, and within 25% four times in five, though small ones can be far off."}, "notes": ["The gradients are for atoms at rest. Vzz is the tensor's principal value of largest size. A coupling is the size of eQVzz/h, for the isotope's tabulated quadrupole moment Q (Stone, IAEA, INDC(NDS)-0833, 2021). A site's number counts its element's sites in the structure's order.", "Spin–orbit coupling is left out, which can move the gradients at and beside Sn. In our tests it moved some heavy elements' by next to nothing, and Bi's in Bi₂Se₃ by over half."], "caution": "Some of these results are doubtful; see the notes after them.", "values": {"sites": {"La": {"Vzz_1e21_V_per_m2": 5.08, "asymmetry": 0.58, "Vzz_axis": "along c", "isotope": "139La", "quadrupole_coupling_size_MHz": 25.3, "highest_NQR_line_MHz": 5.23}, "Ni1": {"Vzz_1e21_V_per_m2": -0.84, "asymmetry": 0.0, "isotope": "61Ni", "quadrupole_coupling_size_MHz": 3.29, "highest_NQR_line_MHz": 1.65}, "Ni2": {"Vzz_1e21_V_per_m2": -1.54, "asymmetry": 0.15, "isotope": "61Ni", "quadrupole_coupling_size_MHz": 6.05, "highest_NQR_line_MHz": 3.03}, "Zn": {"Vzz_1e21_V_per_m2": -2.5, "asymmetry": 0.0, "isotope": "67Zn", "quadrupole_coupling_size_MHz": 7.38, "highest_NQR_line_MHz": 2.21}, "Sn1": {"Vzz_1e21_V_per_m2": -13.7, "asymmetry": 0.0}, "Sn2": {"Vzz_1e21_V_per_m2": -13.3, "asymmetry": 0.0}, "Sn3": {"Vzz_1e21_V_per_m2": -3.87, "asymmetry": 0.8}}}, "structure": {"cell": {"a": 4.457, "c": 10.495}, "sites": [["La", "2g", 0, 0.5, 0.248], ["Ni", "1a", 0, 0, 0], ["Ni", "2g", 0, 0.5, 0.6226], ["Zn", "1b", 0.5, 0.5, 0], ["Sn", "1c", 0.5, 0.5, 0.5], ["Sn", "1d", 0, 0, 0.5], ["Sn", "2g", 0, 0.5, 0.8635]], "relaxed_in": "r²SCAN", "starting_structure": "a calculated one from the Alexandria database"}, "ground_state": {"method": "r²SCAN", "program": "our DFT code", "energy_above_hull_meV_per_atom": 34, "magnetic_order": "none"}, "notes_on_the_results": {"notes": ["The gradient at Ni1 and Ni2 is less sure than the known error says. In our repeats of gradients over 0.3 × 10²¹ V/m² that passed our other checks, our DFT code's and VASP's sizes differed by over a quarter at 17 of 48 sites of Ni and 12 of 44 of Ir, against 4% of all others.", "At Ni1, Ni2, Zn, Sn1, Sn2 and Sn3, a coarser mesh of k-points may change the gradient by up to a quarter, or by 0.04 × 10²¹ V/m² where it is small."]}, "run_times": {"this_property": ["Our DFT code, r²SCAN single point with electric field gradients (10 atoms, 1,960 k-points): 38 s on 16 vCPUs (AMD EPYC).", "Our DFT code, r²SCAN single point with electric field gradients (10 atoms, 864 k-points): 75 s on 4 vCPUs (AMD EPYC).", "Together these used 15 vCPU-minutes."]}}